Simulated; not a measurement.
{"material": "amorphous SiO₂/largely crystalline HfO₂ with an oxide layer of 75% Zr and 25% Ge", "family": "dipole layers between amorphous silica and largely crystalline hafnia", "design": {"dopant": "Zr", "codopant": "Ge", "share": 25}, "added_cations_1e14_per_cm2": {"Ge": 1.81, "Zr": 5.44}, "method": "Learned potentials made this structure. NEP89 quenched the two films, and PET-MAD relaxed them, and then, with every mass set to 25 u, melted the middle of the stack at 5000 K, held it at 3200 K for 4.5 ps, cooled it to 1400 K in 9 ps and then to 100 K, and relaxed it. r²SCAN at 500 eV (PAW, Γ point, dipole correction) then relaxed it for up to 12 steps, towards 0.12 eV/Å. Atoms tagged 0 stayed where the potentials put them, and those tagged 2 moved as one body. The undoped stacks' and crystalline oxides' values were calculated beforehand in the DFT code, with the same PAW files. A threshold shift is the vacuum step of a blank, which is the same stack with a layer of HfO₂, less this stack's.", "check_against_measurements": "This method missed its check: for six elements, differences between mean shifts were 0.32 V off, where 0.25 was allowed and predicting no change gives 0.44. That supports a large change's direction, and not its size. The other quantities are unchecked. No measured shift was compared for Ge. No measured shift was compared for Zr.", "limits": "There is no silicon channel, gate metal or fixed charge, and the layer was put at the interface by hand. The potentials have no explicit long-range electrostatics. PET-MAD's energies favour large dipoles more than r²SCAN's do, so it probably exaggerates differences between layers. The slab's free faces can set its gap. The melt's height is fixed by an assumed volume for each oxide, which the added thickness mostly repeats.", "note": "This is one small glass. Its step scatters from glass to glass by 0.6 to 1.2 V, depending on the layer, so only the mean of many is a prediction. A state's shares are as the DFT code divides it among the atoms, and another division would give other shares.", "zero_of_the_shifts": "The blank only adds HfO₂ to HfO₂, which should shift nothing, yet its vacuum step lies 0.26 ± 0.05 V from that of the stack with no layer, for an unknown cause. So the zero of these shifts is unsure by about that much, and those from the blank were mostly more negative than the measured ones. This layer's mean shift is negative from the blank and positive from the stack with no layer, so the calculation doesn't show which way it moves a threshold.", "threshold_shift_of_all_cells_V": {"mean": -0.097, "standard_error": 0.07, "cells": 127, "mean_from_the_stack_with_no_layer": 0.168}, "r2SCAN": {"vacuum_step_hafnia_less_silica_eV": -1.23, "slab_gap_eV": 3.985, "highest_filled_state_shares": {"Si": 0.0, "O": 0.92, "Hf": 0.04, "Zr": 0.03, "Ge": 0.01}, "lowest_empty_state_shares": {"Si": 0.03, "O": 0.34, "Hf": 0.14, "Zr": 0.49, "Ge": 0.0}, "threshold_shift_V": -0.037, "largest_force_left_eV_per_angstrom": 0.244, "dopants": {"Ge": {"effective_coordination_number": 4.28, "oxygen_bond_angstrom": 1.78, "share_of_its_oxygens_on_Si": 0.11, "share_of_its_oxygens_on_Hf": 0.33}, "Zr": {"effective_coordination_number": 5.16, "oxygen_bond_angstrom": 2.061, "share_of_its_oxygens_on_Si": 0.41, "share_of_its_oxygens_on_Hf": 0.55}}, "Si_O_Si_bridges": 41, "oxygens_on_one_Si": 14, "O_O_bonds": 0}, "structure_from_the_learned_potentials": {"cell_angstrom": [10.5, 10.5, 29.0], "elements": "Si O Si O O O O O O Si O O Si O O O Si O O O Si O O O Si O O O O O Si O Si Si Si Si Si Si O O O O O Si Si O O O Si O O Si O Si Si O O Si O Si O O O O Si O O O O O Si O O O O Hf O O O O Hf O O Hf O Hf Hf O O O O O Hf O Hf O Hf O Hf Hf Hf O Hf O Hf O Hf O Hf O O Hf O O Hf O Hf O O O O O O Hf Hf Hf Hf O O O O Hf O O O O O O O O O Hf O O O Zr O Zr O O Zr Ge O O O Zr O O O O Zr O O Zr Ge O O O", "tags": "110101100111101110000000111110101111000111001001001010011001101110010001122221121222121211112112111212122211222112112211121112211222222211112212111111111111111111111111", "positions_angstrom": [[7.498, 6.564, 12.187], [7.936, 5.002, 12.05], [9.562, 9.841, 6.414], [0.196, 9.313, 11.913], [8.583, 8.67, 5.806], [7.452, 7.073, 10.633], [3.367, 2.677, 11.282], [3.155, 3.699, 7.97], [9.185, 4.072, 5.71], [2.297, 6.035, 11.066], [3.34, 0.997, 9.257], [0.722, 6.782, 16.417], [7.859, 8.281, 9.616], [2.905, 9.26, 7.702], [1.582, 9.529, 9.843], [5.206, 3.079, 9.464], [3.008, 9.889, 9.166], [1.441, 1.63, 7.405], [7.373, 2.01, 5.889], [2.531, 6.176, 7.419], [7.741, 3.559, 6.341], [5.068, 5.57, 7.699], [2.299, 7.861, 5.479], [6.284, 1.317, 8.161], [4.305, 1.93, 10.199], [1.244, 2.935, 9.682], [9.49, 8.5, 9.709], [8.499, 7.55, 13.023], [3.201, 6.767, 12.19], [8.574, 0.166, 7.431], [5.494, 9.79, 10.798], [7.752, 3.458, 7.996], [1.769, 3.034, 11.204], [6.737, 2.682, 9.037], [7.241, 3.531, 11.945], [8.809, 2.627, 14.429], [7.122, 0.737, 6.904], [2.515, 6.272, 5.802], [0.587, 4.054, 7.425], [1.044, 1.886, 12.075], [5.312, 0.901, 10.95], [3.277, 5.644, 9.802], [2.121, 0.061, 5.501], [1.067, 1.28, 5.836], [9.404, 7.97, 14.31], [4.037, 5.784, 5.325], [10.129, 0.573, 5.502], [4.309, 9.193, 9.847], [3.575, 5.255, 8.254], [0.416, 9.106, 6.926], [5.705, 3.593, 12.419], [7.108, 8.424, 6.505], [8.009, 2.613, 13.062], [5.492, 5.781, 6.139], [1.964, 9.177, 6.376], [6.977, 9.538, 10.181], [1.659, 4.614, 11.625], [1.657, 3.068, 8.141], [7.347, 8.009, 8.065], [1.501, 6.65, 14.961], [6.093, 6.596, 13.009], [6.373, 9.893, 6.346], [1.078, 7.05, 10.627], [9.606, 4.009, 14.803], [0.443, 8.552, 10.497], [0.985, 2.749, 5.127], [1.237, 5.369, 5.254], [7.504, 2.835, 10.478], [6.233, 7.219, 5.873], [6.572, 4.59, 5.813], [0.334, 4.105, 5.824], [5.231, 9.134, 12.241], [9.307, 6.751, 18.16], [2.394, 8.126, 22.052], [0.631, 3.192, 23.868], [4.143, 7.012, 22.339], [5.889, 5.605, 21.854], [3.805, 0.29, 16.586], [6.196, 1.176, 18.024], [7.647, 0.385, 23.804], [5.859, 0.046, 19.673], [4.139, 3.196, 23.866], [0.638, 0.383, 23.81], [4.137, 1.761, 22.341], [4.826, 9.033, 15.073], [0.643, 7.009, 22.346], [9.2, 5.424, 19.788], [7.635, 3.195, 23.863], [5.536, 6.347, 17.835], [2.497, 6.552, 18.429], [0.925, 9.518, 19.54], [2.336, 2.01, 18.485], [9.386, 4.345, 23.441], [8.151, 1.946, 15.753], [5.812, 5.266, 19.776], [2.382, 0.349, 21.856], [9.598, 10.488, 19.721], [7.512, 5.213, 16.083], [7.572, 2.664, 18.628], [2.385, 4.344, 23.441], [2.528, 0.523, 19.729], [5.887, 2.876, 22.046], [9.486, 0.404, 16.166], [4.136, 5.636, 23.807], [0.633, 1.758, 22.339], [4.15, 8.444, 23.868], [7.878, 8.405, 17.66], [0.623, 4.219, 19.71], [5.888, 4.346, 23.435], [7.643, 8.445, 23.865], [5.894, 8.129, 22.044], [4.146, 7.878, 18.448], [0.537, 1.483, 20.213], [9.386, 5.605, 21.86], [2.357, 5.2, 19.866], [4.805, 4.636, 15.434], [9.396, 9.597, 23.437], [9.397, 8.126, 22.052], [6.041, 3.887, 18.034], [4.305, 1.378, 20.27], [7.868, 9.432, 19.458], [0.648, 8.442, 23.873], [2.873, 7.537, 14.896], [1.118, 3.242, 15.144], [0.526, 2.675, 18.299], [7.638, 1.761, 22.335], [5.896, 9.594, 23.436], [7.566, 6.632, 20.163], [3.97, 9.516, 19.595], [5.891, 0.352, 21.854], [7.634, 5.637, 23.813], [7.643, 7.012, 22.34], [4.14, 0.385, 23.809], [2.384, 2.873, 22.056], [9.392, 0.352, 21.849], [2.38, 5.6, 21.857], [4.072, 4.296, 19.89], [9.782, 9.347, 17.633], [9.733, 9.6, 14.508], [4.366, 6.872, 20.198], [0.637, 5.634, 23.818], [2.395, 9.594, 23.441], [7.554, 1.411, 20.224], [9.385, 2.879, 22.047], [5.863, 8.974, 18.004], [0.719, 0.202, 13.173], [7.632, 9.872, 16.32], [5.726, 0.306, 16.161], [9.263, 1.375, 18.233], [1.728, 5.108, 14.609], [9.476, 5.416, 16.454], [5.92, 5.012, 16.685], [0.813, 4.163, 16.905], [7.552, 4.088, 20.095], [2.107, 10.063, 14.396], [4.525, 7.703, 13.358], [0.338, 7.263, 13.992], [0.526, 6.779, 20.144], [0.603, 1.613, 16.48], [2.534, 8.714, 17.276], [0.794, 7.803, 18.296], [2.748, 2.561, 14.306], [9.052, 4.084, 18.076], [4.594, 3.177, 14.044], [3.13, 9.392, 15.689], [10.123, 1.625, 14.252], [8.746, 7.425, 15.706], [5.574, 1.711, 14.792]]}, "structure_after_r2SCAN": {"cell_angstrom": [10.5, 10.5, 29.0], "elements": "Si O Si O O O O O O Si O O Si O O O Si O O O Si O O O Si O O O O O Si O Si Si Si Si Si Si O O O O O Si Si O O O Si O O Si O Si Si O O Si O Si O O O O Si O O O O O Si O O O O Hf O O O O Hf O O Hf O Hf Hf O O O O O Hf O Hf O Hf O Hf Hf Hf O Hf O Hf O Hf O Hf O O Hf O O Hf O Hf O O O O O O Hf Hf Hf Hf O O O O Hf O O O O O O O O O Hf O O O Zr O Zr O O Zr Ge O O O Zr O O O O Zr O O Zr Ge O O O", "tags": "110101100111101110000000111110101111000111001001001010011001101110010001122221121222121211112112111212122211222112112211121112211222222211112212111111111111111111111111", "positions_angstrom": [[7.649, 6.47, 12.026], [8.106, 4.922, 11.832], [9.562, 9.841, 6.414], [0.312, 9.279, 11.852], [8.583, 8.67, 5.806], [7.519, 7.074, 10.524], [3.331, 2.687, 11.243], [3.155, 3.699, 7.97], [9.185, 4.072, 5.71], [2.265, 6.074, 10.952], [3.393, 1.044, 9.193], [1.002, 6.304, 16.05], [7.884, 8.335, 9.579], [2.905, 9.26, 7.702], [1.582, 9.655, 9.788], [5.248, 3.095, 9.455], [3.034, 9.947, 9.135], [1.441, 1.63, 7.405], [7.373, 2.01, 5.889], [2.531, 6.176, 7.419], [7.741, 3.559, 6.341], [5.068, 5.57, 7.699], [2.299, 7.861, 5.479], [6.284, 1.317, 8.161], [4.316, 1.969, 10.178], [1.23, 2.849, 9.698], [9.505, 8.608, 9.651], [8.708, 7.415, 12.827], [3.171, 6.805, 12.052], [8.574, 0.166, 7.431], [5.519, 9.817, 10.784], [7.752, 3.458, 7.996], [1.735, 3.082, 11.228], [6.764, 2.656, 9.025], [7.32, 3.5, 11.824], [8.84, 2.243, 14.29], [7.122, 0.737, 6.904], [2.515, 6.272, 5.802], [0.587, 4.054, 7.425], [1.071, 2.138, 12.409], [5.269, 0.923, 10.996], [3.317, 5.64, 9.782], [2.121, 0.061, 5.501], [1.067, 1.28, 5.836], [9.715, 7.551, 14.088], [4.037, 5.784, 5.325], [10.129, 0.573, 5.502], [4.31, 9.242, 9.848], [3.575, 5.255, 8.254], [0.416, 9.106, 6.926], [5.747, 3.615, 12.119], [7.108, 8.424, 6.505], [7.852, 2.644, 13.104], [5.492, 5.781, 6.139], [1.964, 9.177, 6.376], [6.992, 9.589, 10.133], [1.58, 4.682, 11.48], [1.657, 3.068, 8.141], [7.347, 8.009, 8.065], [1.779, 6.26, 14.604], [6.254, 6.462, 12.846], [6.373, 9.893, 6.346], [1.102, 7.104, 10.418], [9.95, 3.438, 14.493], [0.477, 8.606, 10.381], [0.985, 2.749, 5.127], [1.237, 5.369, 5.254], [7.6, 2.688, 10.424], [6.233, 7.219, 5.873], [6.572, 4.59, 5.813], [0.334, 4.105, 5.824], [5.349, 9.09, 12.196], [9.62, 6.217, 17.801], [2.743, 7.521, 21.625], [0.98, 2.588, 23.44], [4.492, 6.407, 21.912], [6.237, 5.001, 21.426], [4.097, -0.064, 16.321], [6.508, 0.674, 17.675], [7.996, -0.219, 23.377], [6.193, -0.503, 19.285], [4.488, 2.592, 23.438], [0.986, -0.221, 23.383], [4.485, 1.156, 21.914], [5.047, 8.59, 14.941], [0.992, 6.404, 21.918], [9.547, 4.843, 19.37], [7.983, 2.59, 23.436], [5.992, 5.907, 17.407], [2.826, 6.072, 17.992], [1.198, 8.925, 19.24], [2.599, 1.318, 17.934], [9.734, 3.74, 23.013], [8.308, 1.701, 15.762], [6.174, 4.704, 19.346], [2.73, -0.256, 21.428], [9.903, 9.963, 19.328], [7.858, 4.649, 15.583], [7.924, 2.126, 18.124], [2.734, 3.739, 23.013], [2.837, -0.089, 19.284], [6.235, 2.272, 21.618], [9.616, -0.044, 15.874], [4.484, 5.031, 23.38], [0.982, 1.154, 21.911], [4.498, 7.84, 23.44], [8.158, 7.866, 17.315], [1.024, 3.63, 19.216], [6.237, 3.741, 23.007], [7.991, 7.84, 23.438], [6.242, 7.524, 21.617], [4.474, 7.36, 18.064], [0.899, 0.917, 19.787], [9.735, 5.0, 21.432], [2.718, 4.677, 19.413], [5.104, 4.147, 15.107], [9.745, 8.992, 23.009], [9.745, 7.522, 21.625], [6.413, 3.407, 17.6], [4.595, 0.807, 19.835], [8.162, 8.885, 19.105], [0.996, 7.837, 23.446], [3.069, 7.231, 14.68], [1.539, 2.94, 14.629], [0.899, 2.153, 17.772], [7.987, 1.156, 21.907], [6.244, 8.989, 23.008], [7.91, 6.059, 19.752], [4.308, 8.919, 19.273], [6.239, -0.253, 21.426], [7.983, 5.033, 23.385], [7.991, 6.407, 21.912], [4.488, -0.219, 23.382], [2.733, 2.268, 21.628], [9.74, -0.253, 21.422], [2.728, 4.996, 21.43], [4.414, 3.748, 19.402], [10.032, 8.846, 17.322], [10.278, 9.049, 14.473], [4.708, 6.29, 19.763], [0.986, 5.029, 23.39], [2.743, 8.99, 23.014], [7.956, 0.861, 19.777], [9.734, 2.274, 21.62], [6.168, 8.5, 17.65], [0.859, 0.007, 13.215], [7.882, 9.355, 15.928], [6.0, -0.16, 15.838], [9.678, 0.871, 17.817], [2.184, 4.767, 14.197], [9.798, 4.916, 16.069], [6.292, 4.544, 16.265], [1.221, 3.681, 16.466], [7.913, 3.52, 19.642], [2.442, 9.712, 14.086], [4.659, 7.533, 13.16], [0.533, 6.7, 13.634], [0.883, 6.173, 19.738], [0.799, 1.164, 15.699], [2.769, 8.38, 17.053], [1.083, 7.293, 17.952], [3.186, 2.063, 14.114], [9.424, 3.583, 17.636], [4.979, 2.679, 13.736], [3.334, 9.071, 15.476], [9.547, 0.835, 13.824], [9.008, 6.933, 15.424], [5.951, 1.132, 14.374]]}, "run_times": ["melt and quench of 2 cells with the learned potential PET-MAD, 64 runs (168 atoms): 2,061 to 4,903 s each on 4 vCPUs (AMD EPYC, Intel Xeon).", "r²SCAN relaxation, 128 runs (168 atoms): 101 to 600 s each on 16 vCPUs (AMD EPYC, Intel Xeon).", "HSE06 single point, 4 runs (168 atoms): 434 to 776 s each on 16 vCPUs (AMD EPYC, Intel Xeon)."]}